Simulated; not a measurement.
{"formula": "MgSiP2", "space_group": "I-42d", "property": "orbital make-up of the electronic states", "method": {"name": "r²SCAN, with Löwdin's projections of the states", "program": "our DFT code", "known_error": "In our tests on 61 crystals, our DFT code and VASP agreed within 0.05 eV on a centre and 1 point on a share nine times in ten, but another choice of orbitals often changes a share by 10 to 60% of itself, and typically moves a centre by 0.1 eV, or by 0.3 for an early metal's d and 0.7 for a metal's p."}, "notes": ["Our DFT code projects the states on free atoms' orbitals, made orthogonal by Löwdin's method, and our own script averages over energy, so counts and shares are approximate.", "A shell's centre is the mean energy of the middle 80% of its filled states, over all its element's atoms, and its marks are the means around their 10% and 90% points. Its count includes its share of the bonds, so a formally empty shell has one too.", "Energies are from the valence-band top, and states are counted down to −17 eV. A shell may have gaps between its marks, so its centre is a mean and needn't be a level. Weight in a distant band can pull a mark far out, and the centre too.", "The shares of the highest filled and the lowest empty state are means over any states that are degenerate with them. Those within 0.3 eV can differ, since a flatter band nearby can outweigh that state.", "The remaining notes are on the crystal's structure and ground state.", "The gap in r²SCAN is typically 20 to 30% too narrow, by our tests."], "caution": "Some of these results are doubtful; see the notes after them.", "structure": {"cell": {"a": 5.721, "c": 10.195}, "sites": [["Mg", "4a", 0, 0, 0], ["Si", "4b", 0, 0, 0.5], ["P", "8d", 0.2927, 0.25, 0.125]], "relaxed_in": "r²SCAN", "starting_structure": "a calculated one from the Open Quantum Materials Database"}, "values": {"filled_shells": {"Si 3p": {"electrons_per_atom": 2.4, "centre_eV": null, "lower_mark_eV": null, "upper_mark_eV": -1.9}, "P 3p": {"electrons_per_atom": 4.2, "centre_eV": -2.32, "lower_mark_eV": -5.6, "upper_mark_eV": -0.5}}, "shares_within_0.3_eV_of_the_valence_band_top_percent": {"P 3p": 93, "Si 3p": 2, "the rest": 5}, "shares_within_0.3_eV_of_the_conduction_band_bottom_percent": {"Si 3p": 40, "P 3p": 11, "the rest": 50}, "shares_of_the_highest_filled_state_percent": {"P 3p": 94, "Si 3p": 2, "the rest": 5}, "shares_of_the_lowest_empty_state_percent": {"Si 3p": 41, "P 3p": 10, "the rest": 49}}, "ground_state": {"method": "r²SCAN", "program": "our DFT code", "energy_above_hull_meV_per_atom": 0, "magnetic_order": "none"}, "notes_on_the_results": {"notes": ["Part of Si 3p lies far down, among the s bands, which pull its lower mark down to −10.4 eV, and can pull its centre too, which comes out at −5.19 eV, so neither is given as a value.", "The rest of the states lies in shells that aren't named, such as most elements' outer s, or in no orbital, as between the atoms. At the conduction-band bottom it is so large that the named shells are a poor description. Most metals' empty p shells aren't projected on, so their neighbours' counts and shares take in part of that weight."]}, "run_times": {"this_property": ["Our DFT code, r²SCAN single point with density of states (8 atoms, 5×5×5 k-mesh, 11×11×11 k-mesh for the density of states): 10 s on 16 vCPUs (AMD EPYC)."]}}